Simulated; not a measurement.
{"property": "core-level binding energies and their shifts (XPS)", "surface": "bare NiSi(010), in the setting Pnma, whose b is the shortest axis", "species": "thiophene (thiophene), adsorbed whole. 2 of its C are each bonded to 1 Si of the surface; 2 of its C are each bonded to 1 Ni of the surface; its S is bonded to 1 Si of the surface.", "structure_from": "r²SCAN+rVV10 in our DFT code relaxed it, after a search with a learned potential. It's the lowest structure found in which the adsorbate stays whole, and its reactions, which may lead lower, weren't searched for. In that functional it lies at -2.31 eV from the clean slab and the free adsorbate.", "series": ["Core levels after adsorption of aromatic rings on bare NiSi(010), in the setting Pnma, whose b is the shortest axis, changing the ring", "Core levels after adsorption of thiophene on bare silicides and aluminides, changing the compound"], "slab": "The slab was cut from the bulk crystal, with 5 atomic layers. The lowest 2 are held at the bulk's places. Here its cell has 40 Ni, 40 Si, 4 C, S and 4 H in all, on 1.13 nm², which makes 0.89 of the added species per nm². This five-layer slab takes a (1×2) distortion of up to 0.5 Å, which is calculated and not a measured one, and an adsorbate can change it. The clean face is metastable, as a rearranged form of a slab of 80 atoms lies about 0.1 eV lower in r²SCAN+rVV10.", "definition": "A binding energy is the energy that takes one electron out of that atom's core shell, with the other electrons relaxed and the nuclei held, as in the main line of an X-ray photoelectron spectrum (XPS). It counts from the Fermi level. For a shift from a gas, the clean face's work function is added. A shift is this line less the other, so that a positive one is a higher binding energy. Its initial-state part is the change in the depth of the shell's Kohn–Sham level without a hole, and its final-state part is the rest, which is negative where the hole is better screened. Satellites, multiplets and vibrations are left out.", "method": "Plane-wave PAW DFT in VASP 6.6.1, in r²SCAN, RPBE and PBEsol, all on that one structure, with a cutoff of 450 eV, real-space projectors, Gaussian smearing of 0.15 eV, a shifted 3×3 mesh, and the Coulomb kernel cut off across the vacuum. The PAW files are Ni, Si_GW, C, S_GW and H. Each energy is the difference of two self-consistent total energies, with and without the hole (ΔSCF). The hole is spherical and has no spin, and the rest of the core is frozen. The runs have no spin. The electron goes to the Fermi level. Our own classical correction, for a charge and its mirror image with the calculated dipole, takes out the repulsion of the hole's periodic images. Charges are Bader's, from critic2, and count the hole's own. They're only a rough guide to a shift, since a hole makes its atom's basin swell, and the border between two atoms of one element moves easily. So a species' gain of Bader electrons overstates what the hole draws from the slab, most of all where its atom is bonded to the surface. A bond here is a distance within about 0.4 Å of the sum of two covalent radii.", "scale": "The calculation gives only differences, so each functional is made to match one measured line of each element, which no shift depends on: S 2p3/2 at 170.2 eV in H2S gas (as given by Jolly, 1980); C 1s at 290.84 eV in CH4 gas (as given by Wang and Chong, 2025); Ni 2p3/2 at 852.8 eV from the Fermi level in NiAl (as given by Hsu et al., 1988); Si 2p3/2 at 107.1 eV in SiH4 gas (our estimate from the 107.3 eV that Ozaki et al., 2016 give for Si 2p, which we take for the doublet's centre).", "known_errors": "Our lab check was on faces of metals, clean and with atoms or small molecules. r²SCAN missed 19 measured shifts of the substrate's own top atoms by 0.07 eV on average, or 20% of their mean size (RPBE by 0.06 eV and PBEsol by 0.06 eV), and by 0.1 at most, and had the right sign in 15 of the 15 of 0.2 eV or more. It missed 34 binding energies by 0.20 eV on average, or 0.05% (RPBE by 0.26 eV and PBEsol by 0.27 eV), and by 0.7 at most. In a change of those from one species or surface to another it missed by 0.29 eV, or 23% of the changes' mean size. That met our own marks. It had no case like this one, with such a species on this sort of substrate, so these values' errors may be larger. The scale of Ni is set in a metallic crystal, and carries over to other materials less well. On such scales r²SCAN's binding energies of gases were off from measurements by -0.1 to +0.1 eV for Sn, -1.2 to -0.3 eV for Ti, -1.1 to -0.3 eV for Cr, +0.3 to +0.4 eV for Fe and +0.2 to +0.9 eV for Co (at most 0.3%), and no other element was tested. A distance between such a line and another element's has that error too, and shifts between like compounds should be surer. On the molecules by which we chose the PAW files, r²SCAN's shifts differed on average from those of all-electron PySCF, whose whole core relaxes, by 0.29 eV for S (6%; 6 molecules; 0.05 eV in the final-state part alone), 0.05 eV for C (1%; 10 molecules; 0.03 eV in the final-state part alone), 0.08 eV for Ni (8%; 3 molecules; 0.23 eV in the final-state part alone) and 0.18 eV for Si (7%; 6 molecules; 0.11 eV in the final-state part alone). In tests on Al, Cu or Ru, a line moved by 0.02 eV on average and 0.07 at most with the holes twice as far apart, at the same coverage (6 holes, in PBEsol); by 0.01 eV on average and 0.02 at most with a finer k-mesh (6 holes, in PBEsol); by 0.04 eV on average and 0.14 at most with a cutoff of 600 eV and exact projectors (6 holes, in r²SCAN). At the top of a tall species the holes' distance moved one by 0.11 eV. No thicker slab of a metal was tested. No shift of a surface species from a free molecule was checked against measurements, and such a one also has the error of the face's vacuum level. The lines are for this coverage, and include the field of the species in the other cells. In three PBEsol tests outside metals, a quarter of the coverage moved a line by 0.14 to 0.37 eV, or 14 to 27% of the species' change to the vacuum level. A line also depends on its structure: bonds 0.02 Å shorter moved one molecule's Hf 4f by 0.22 eV.", "substrate": {"about": "Its own lines are of a hole in a supercell of 96 atoms of the bulk crystal, at the slab's calculated lattice. The scales' crystals have lattices of their own, so even a pure metal's line can differ a little from the one that sets its scale.", "binding_energy_eV": {"Ni 2p3/2": {"r²SCAN": 853.74, "RPBE": 853.68, "PBEsol": 853.66}, "Si 2p3/2": {"r²SCAN": 99.57, "RPBE": 99.68, "PBEsol": 99.77}}, "clean_face's_work_function_eV": {"r²SCAN": 4.72, "RPBE": 4.54, "PBEsol": 4.73}, "work_function_with_the_species_in_r²SCAN_eV": 3.99}, "lines": [{"line": "S 2p3/2", "atom": "S1", "which_is": "S in thiophene, bonded to 2 C, and to Si of the surface", "atoms_like_it_with_itself": 1, "bond_lengths_ang": {"C": [1.78, 1.86], "surface Si": [2.47]}, "height_over_the_clean_face's_outermost_heavy_atom_ang": 2.0, "binding_energy_eV": {"r²SCAN": 163.62, "RPBE": 163.61, "PBEsol": 163.65}, "shifts": [{"from": "free thiophene's S bonded to 2 C", "eV": {"r²SCAN": -1.5, "RPBE": -1.63, "PBEsol": -1.51}, "initial-state_part_in_r²SCAN_eV": 1.54, "final-state_part_in_r²SCAN_eV": -3.04}], "in_r²SCAN": {"bader_charge_without_and_with_the_hole_e": [-0.08, -0.15], "species'_gain_of_bader_electrons_with_the_hole": 0.71, "correction_for_the_hole's_images_already_included_eV": -0.01}}, {"line": "C 1s", "atom": "C2", "which_is": "C in thiophene, bonded to H, C and S, and to Si of the surface", "atoms_like_it_with_itself": 1, "bond_lengths_ang": {"H": [1.09], "C": [1.56], "S": [1.86], "surface Si": [1.95]}, "height_over_the_clean_face's_outermost_heavy_atom_ang": 1.7, "binding_energy_eV": {"r²SCAN": 284.85, "RPBE": 284.85, "PBEsol": 284.97}, "shifts": [{"from": "free thiophene's C bonded to H, C and S", "eV": {"r²SCAN": -1.15, "RPBE": -1.25, "PBEsol": -1.12}, "initial-state_part_in_r²SCAN_eV": 1.51, "final-state_part_in_r²SCAN_eV": -2.66}], "in_r²SCAN": {"bader_charge_without_and_with_the_hole_e": [-0.64, -1.23], "species'_gain_of_bader_electrons_with_the_hole": 0.71, "correction_for_the_hole's_images_already_included_eV": -0.01}}, {"line": "C 1s", "atom": "C3", "which_is": "C in thiophene, bonded to H and 2 C, and to Si of the surface", "atoms_like_it_with_itself": 1, "bond_lengths_ang": {"H": [1.09], "C": [1.51, 1.56], "surface Si": [1.94]}, "height_over_the_clean_face's_outermost_heavy_atom_ang": 1.8, "binding_energy_eV": {"r²SCAN": 284.45, "RPBE": 284.47, "PBEsol": 284.57}, "shifts": [{"from": "free thiophene's C bonded to H and 2 C", "eV": {"r²SCAN": -1.28, "RPBE": -1.35, "PBEsol": -1.22}, "initial-state_part_in_r²SCAN_eV": 1.38, "final-state_part_in_r²SCAN_eV": -2.66}], "in_r²SCAN": {"bader_charge_without_and_with_the_hole_e": [-0.51, -1.24], "species'_gain_of_bader_electrons_with_the_hole": 0.65, "correction_for_the_hole's_images_already_included_eV": -0.01}}, {"line": "C 1s", "atom": "C4", "which_is": "C in thiophene, bonded to H, C and S, and to Ni of the surface", "atoms_like_it_with_itself": 1, "bond_lengths_ang": {"H": [1.08], "C": [1.39], "S": [1.78], "surface Ni": [2.1]}, "height_over_the_clean_face's_outermost_heavy_atom_ang": 2.1, "binding_energy_eV": {"r²SCAN": 284.89, "RPBE": 284.87, "PBEsol": 285.0}, "shifts": [{"from": "free thiophene's C bonded to H, C and S", "eV": {"r²SCAN": -1.11, "RPBE": -1.22, "PBEsol": -1.09}, "initial-state_part_in_r²SCAN_eV": 1.63, "final-state_part_in_r²SCAN_eV": -2.74}], "in_r²SCAN": {"bader_charge_without_and_with_the_hole_e": [-0.31, -1.2], "species'_gain_of_bader_electrons_with_the_hole": 0.81, "correction_for_the_hole's_images_already_included_eV": -0.01}}, {"line": "C 1s", "atom": "C5", "which_is": "C in thiophene, bonded to H and 2 C, and to Ni of the surface", "atoms_like_it_with_itself": 1, "bond_lengths_ang": {"H": [1.08], "C": [1.39, 1.51], "surface Ni": [2.11]}, "height_over_the_clean_face's_outermost_heavy_atom_ang": 2.1, "binding_energy_eV": {"r²SCAN": 284.61, "RPBE": 284.6, "PBEsol": 284.72}, "shifts": [{"from": "free thiophene's C bonded to H and 2 C", "eV": {"r²SCAN": -1.11, "RPBE": -1.21, "PBEsol": -1.07}, "initial-state_part_in_r²SCAN_eV": 1.91, "final-state_part_in_r²SCAN_eV": -3.02}], "in_r²SCAN": {"bader_charge_without_and_with_the_hole_e": [-0.12, -1.19], "species'_gain_of_bader_electrons_with_the_hole": 0.83, "correction_for_the_hole's_images_already_included_eV": -0.01}}, {"line": "Ni 2p3/2", "atom": "Ni6", "which_is": "surface Ni bonded to 4 Si, and to 2 C of the species", "atoms_like_it_with_itself": 1, "bond_lengths_ang": {"Si": [2.28, 2.35, 2.35, 2.36], "species C": [2.1, 2.11]}, "height_over_the_clean_face's_outermost_heavy_atom_ang": 0.3, "binding_energy_eV": {"r²SCAN": 853.23, "RPBE": 853.19, "PBEsol": 853.19}, "shifts": [{"from": "the substrate's own line", "eV": {"r²SCAN": -0.51, "RPBE": -0.48, "PBEsol": -0.48}, "initial-state_part_in_r²SCAN_eV": -0.56, "final-state_part_in_r²SCAN_eV": 0.05}], "in_r²SCAN": {"bader_charge_without_and_with_the_hole_e": [-0.28, 0.03], "correction_for_the_hole's_images_already_included_eV": 0.0}}, {"line": "Si 2p3/2", "atom": "Si7", "which_is": "surface Si bonded to 4 Ni and Si, and to C of the species", "atoms_like_it_with_itself": 2, "bond_lengths_ang": {"Ni": [2.28, 2.37, 2.4, 2.42], "Si": [2.46], "species C": [1.95]}, "height_over_the_clean_face's_outermost_heavy_atom_ang": 0.1, "binding_energy_eV": {"r²SCAN": 99.35, "RPBE": 99.44, "PBEsol": 99.55}, "shifts": [{"from": "the substrate's own line", "eV": {"r²SCAN": -0.21, "RPBE": -0.23, "PBEsol": -0.22}, "initial-state_part_in_r²SCAN_eV": -0.31, "final-state_part_in_r²SCAN_eV": 0.1}], "in_r²SCAN": {"bader_charge_without_and_with_the_hole_e": [0.84, -0.07], "range_of_the_like_atoms'_initial-state_shifts_from_this_one_eV": [0.0, 0.16], "correction_for_the_hole's_images_already_included_eV": 0.0}}, {"line": "Si 2p3/2", "atom": "Si8", "which_is": "surface Si bonded to 4 Ni and Si, and to S of the species", "atoms_like_it_with_itself": 1, "bond_lengths_ang": {"Ni": [2.26, 2.32, 2.37, 2.4], "Si": [2.46], "species S": [2.47]}, "height_over_the_clean_face's_outermost_heavy_atom_ang": 0.0, "binding_energy_eV": {"r²SCAN": 99.59, "RPBE": 99.66, "PBEsol": 99.78}, "shifts": [{"from": "the substrate's own line", "eV": {"r²SCAN": 0.03, "RPBE": -0.01, "PBEsol": 0.02}, "initial-state_part_in_r²SCAN_eV": 0.07, "final-state_part_in_r²SCAN_eV": -0.04}], "in_r²SCAN": {"bader_charge_without_and_with_the_hole_e": [0.5, -0.3], "correction_for_the_hole's_images_already_included_eV": 0.0}}], "agreement_of_the_functionals": {"shifts_whose_sign_they_agree_on": 7, "shifts_whose_sign_they_disagree_on": 0, "other_shifts_within_0.1_eV_of_zero_in_one_or_more": 1, "their_mean_span": "0.09 eV, or 11% of the shifts' mean size"}, "clean_face's_top_atoms'_binding_energies_in_r²SCAN_eV": ["Si bonded to 4 Ni and Si, 0.0 Å deep: 98.99", "Ni bonded to 4 Si, 0.0 Å deep: 852.90", "Si bonded to 5 Ni, 0.0 Å deep: 99.49", "Ni bonded to 5 Si, 0.1 Å deep: 852.82", "Ni bonded to 6 Si, 1.4 Å deep: 853.49", "Si bonded to 6 Ni and Si, 1.7 Å deep: 99.35", "Ni bonded to 6 Si, 2.0 Å deep: 853.55"], "structure": {"about": "In Å, with z along the outward normal. The atoms with lines are numbered, and the rest of the species and the slab's nearest atoms follow.", "cell_ang": [[10.179, 0.0, 0.0], [0.0, 11.095, 0.0], [0.0, 0.0, 20.0]], "atoms": ["S1 0.00 0.00 0.00", "C2 1.49 1.08 -0.32", "C3 2.75 0.18 -0.23", "C4 0.97 -1.49 0.08", "C5 2.33 -1.22 0.12", "Ni6 1.85 -2.12 -1.73", "Si7 1.09 2.07 -1.95", "Si8 -1.36 -0.50 -2.01", "H 3.03 -1.90 0.59", "H 3.47 0.60 0.48", "H 1.47 1.79 0.51", "H 0.49 -2.33 0.55", "Si 3.43 -0.39 -1.96", "Ni -3.15 -1.87 -2.05", "Si 2.80 -2.93 -3.63", "Ni -0.62 3.58 -2.05", "Ni -0.50 1.12 -3.43", "Si 1.12 -4.32 -2.06", "Si 0.53 -1.16 -3.43", "Ni -0.61 -2.75 -2.17", "Ni 2.02 0.55 -3.56", "Ni -3.05 0.54 -3.35", "Ni 1.90 4.35 -2.13", "Si 2.90 2.75 -3.47", "Ni 4.44 -2.58 -2.15", "Si -2.22 -2.95 -3.72", "Si 0.34 4.60 -3.73", "Si -1.46 0.00 -5.21", "Si 1.07 1.69 -5.26"]}, "run_times": ["the ground state of a slab in VASP, in PBEsol and then RPBE and then r²SCAN (89 atoms): 1,607 s on 16 vCPUs (AMD EPYC).", "a core hole of a slab in VASP, in PBEsol and then RPBE and then r²SCAN, 8 runs (89 atoms): 1,210 to 2,212 s each on 16 vCPUs (AMD EPYC, Intel Xeon)."]}